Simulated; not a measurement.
{"what": "the Hf 4f and O 1s XPS lines at a defect", "defect": "a vacancy of O", "place": "2.6 Å into the monoclinic HfO₂ from interface 2, monoclinic HfO₂(001) over amorphous SiO₂", "stack": "monoclinic HfO₂(001) on amorphous SiO₂", "series": ["XPS lines: the O vacancy in a stack of monoclinic HfO₂(001) on amorphous SiO₂, by its depth at interface 2, monoclinic HfO₂(001) over amorphous SiO₂"], "model": "The clean cell has 267 atoms and is 11.5 × 11.6 Å in the plane. It repeats 13 Å of monoclinic HfO₂ and 14 Å of amorphous SiO₂, with no vacuum. The periodic stack has 13 Å of monoclinic HfO₂(001), at its own lattice, and 14 Å of amorphous SiO₂, with two abrupt interfaces and no hydrogen. The glass was melted and quenched between the crystal's faces, with springs to keep the crystal whole, on the learned potential NEP89, and then annealed on the learned potential PET-MAD, while a restraint kept the layers from polarising along the normal. This one was chosen from 8 that r²SCAN relaxed, by their energies, gaps, built-in fields and odd coordinations. r²SCAN aged it by keeping whichever of 377 local disturbances lowered it, and relaxed its atoms and its period. It is one model of many possible local structures.", "method": "XPS binding energies by ΔSCF in VASP 6.6.1, with plane waves to 420 eV and PAW potentials, in the screened hybrid HSE06, the meta-GGA r²SCAN and the GGA PBEsol, each self-consistent. A binding energy is the total energy with one core electron taken from one atom, less the ground state's, with the atoms held. The valence electrons relax about the hole. The hole is spherical and has no spin, and the other core electrons are frozen, so there are no multiplets, spin–orbit splittings, satellites or widths. The structures were relaxed beforehand in our DFT code's HSE06. The runs have the one k-point (¼, ¼, ¼). The electron leaves the cell, and the hole's periodic images are removed by this study's own solution of Komsa and Pasquarello's model, with the layers' calculated optical permittivities. That leaves a lone hole at its nearest interface, with the thick layer on each side going on for ever, and with any layer of under 8.5 Å between them as it is. No layer has free carriers. The defect has the lowest form that a search found near its site, from starts that were built by rule or proposed by learned potentials. It's named as it was built, and its bonds show what it became. Only a few of the added and near atoms have a hole. Most near ones were picked for a bond to an added atom or for the largest change of their potential in our DFT code, so they aren't typical. Each charge has the spin that a search for lower electronic states found in our DFT code, and keeps it with the hole. Of the charges that stayed at the defect, those given are up to three that HSE06 has lowest as the Fermi level crosses the gap of monoclinic HfO₂, with the one at its top, and the neutral one of a bare O vacancy. None under −4 was tried, and those over +4 only for some impurities and added protons. The defect's own images are removed by that model too, with static permittivities, and its cell is lined up with the clean stack at the far atoms. The PAW files are Hf_sv_GW, O and Si_GW. VASP's warning from BRMIX comes once, as a charged cell's run starts from neutral atoms' densities, and is harmless there. Where mixing didn't settle, a run went on by direct minimisation, and any error from FEXCP is that first try's.", "known_errors": "Against measurements, this study's HSE06 values (r²SCAN's at metals) were off on average by 0.32 eV (28.4%) in 55 shifts of atoms at interfaces or defects (with the right sign in 50 of the 51 of 0.3 eV or more), 0.33 eV (12.1%) in 16 shifts between layers (with the right sign in 16 of the 16 of 0.3 eV or more) and 0.42 eV (42% of a typical shift of 1 eV) in 38 lines counted from another element's or from a metal's Fermi level. Our marks are 25% with nine right signs in ten for each of the first two groups, and 0.5 eV for the third. By those, the first misses. Without GeO₂'s values, whose miss led us to change Ge's PAW file, the first group was 0.29 eV (26.6%) off, and the first misses. 49 more measured values have no calculated one. A measured peak's assignment to a bonding is itself often inferred, and some were measured on another shell, as Ga's and Ge's 3d. Of the shifts in the first two groups, O's 12 were 0.50 eV (32.1%) off. As a test of the frozen core, HSE06's shifts between gas molecules were set against all-electron ΔSCF in PySCF: Hf 4f was, on average over 3 shifts, 0.29 eV (21%) too large; O 1s was, on average over 15 shifts, 0.02 eV (1%) off. In r²SCAN, a cell of twice the area moved six shifts in three clean stacks by up to 0.04 eV (4% of a shift of 1 eV), and a 4 × 4 mesh of k-points by up to 0.01. A shift between two layers includes this model's interface dipole. Its error can only be judged from the band offsets, which have the functional's own error too. In our DFT code's HSE06 its barrier for holes from monoclinic HfO₂ into amorphous SiO₂, as a mean over its interfaces, is 0.44 eV (43%) under the median of 2 laboratories' measurements. Over this study's defects the size checks average 0.02, 0.03 and 0.07 eV at charges 0, ±1 and ±2 (about 9, 3 and 6% of the initial-state changes), though far-reaching forms have none. At ±3 and ±4, where few have one, the correction for the defect's images averages 0.4 eV (25%). No higher charge has one, so those are the least sure. ", "notes": ["In HSE06, r²SCAN and PBEsol the hole on Hf4 in charge +1 moves the unpaired electrons among the defect's atoms, which is counted in its screening, though sudden photoemission need not do that.", "An unpaired electron splits the lines of the atoms that it lies on, and the values are of the mean."], "conventions": "A shift is positive where the binding energy is higher, and counts from a layer's mean line in the clean stack: Hf 4f and O 1s from that of the monoclinic HfO₂. A mean line is that of the layer's regular inner atoms, with their mean initial state and the mean screening of up to three of them. A shift's initial-state part is that of the core's Kohn–Sham level in the ground state, and its final-state part is the rest, which comes from how the hole is screened. Each binding energy is calculated as a difference from the same line in a gas, and put on an absolute scale by the measured O 1s at 539.9 eV in H₂O (as given in Huang, J. Chem. Theory Comput., 20, 7990, 2024). A shift uses no measured value. The valence edge of monoclinic HfO₂ is its bulk's, at the layer's middle in the clean stack, in each functional's own bands, and a crystal's includes spin–orbit coupling. Its distance from this cell's last filled level is our DFT code's, with r²SCAN's for PBEsol. A measurement from the Fermi level is higher by that level's height over the edge. An IAO charge is an atom's charge in our DFT code's intrinsic atomic orbitals, in HSE06, without the hole. Atoms keep their numbers in the clean stack. A depth counts from the plane that divides two layers, which an interface's own atoms can lie on either side of. Interface 1 is monoclinic HfO₂(001) under amorphous SiO₂. Interface 2 is monoclinic HfO₂(001) over amorphous SiO₂. Added atoms follow the last. A change is an atom's binding energy with the defect, less its own in the clean stack. Places in Å count from the defect's centre, with z across the layers. A size check is what a cell of twice the area, relaxed again, would add to a line's initial-state part, going by the potential at that atom in our DFT code's HSE06. The values don't include it.", "mean_lines_of_the_clean_stack": [{"line": "Hf 4f", "layer": "monoclinic HfO₂", "inner_atoms": 30, "of_which_a_hole_counts_in_the_mean": 3, "shift_eV": "the zero", "Hf 4f binding energy from the valence edge of monoclinic HfO₂, less that of gaseous HfF₄ from the vacuum, eV": {"HSE06": -11.63, "r²SCAN": -10.85, "PBEsol": -10.58}, "standard_deviation_of_their_initial_state_shifts_in_PBEsol_eV": 0.09, "slope_of_the_layer's_initial_state_shifts_along_z_in_PBEsol_eV_per_nm": 0.04, "part of the line that is screening by the other layers, in the continuum model, eV": 0.05}, {"line": "O 1s", "layer": "monoclinic HfO₂", "inner_atoms": 50, "of_which_a_hole_counts_in_the_mean": 3, "shift_eV": "the zero", "O 1s binding energy from the valence edge of monoclinic HfO₂, eV": {"HSE06": 527.41, "r²SCAN": 528.12, "PBEsol": 528.53}, "standard_deviation_of_their_initial_state_shifts_in_PBEsol_eV": 0.21, "slope_of_the_layer's_initial_state_shifts_along_z_in_PBEsol_eV_per_nm": 0.04, "part of the line that is screening by the other layers, in the continuum model, eV": 0.05}, {"line": "O 1s", "layer": "amorphous SiO₂", "inner_atoms": 38, "of_which_a_hole_counts_in_the_mean": 3, "shift_eV": {"HSE06": 1.82, "r²SCAN": 1.88, "PBEsol": 1.8}, "O 1s binding energy from the valence edge of monoclinic HfO₂, eV": {"HSE06": 529.23, "r²SCAN": 530.0, "PBEsol": 530.33}, "standard_deviation_of_their_initial_state_shifts_in_PBEsol_eV": 0.17, "slope_of_the_layer's_initial_state_shifts_along_z_in_PBEsol_eV_per_nm": 0.07, "part of the line that is screening by the other layers, in the continuum model, eV": -0.1}], "the_same_atoms_in_the_clean_stack": [{"atom": "Hf4", "place": "0.9 Å into the monoclinic HfO₂ from interface 2", "bonds_angstrom": {"O131": 1.932, "O203": 1.947, "O126": 2.048, "O209": 2.155, "O120": 2.272, "O137": 2.478, "O101": 2.699}, "iao_charge": 1.6, "Hf 4f shift, eV": {"HSE06": -0.17, "r²SCAN": -0.16, "PBEsol": -0.15}, "parts_of_PBEsol's_shift_eV": {"initial_state": -0.38, "final_state": 0.23}}, {"atom": "O209", "place": "0.1 Å into the monoclinic HfO₂ from interface 2", "bonds_angstrom": {"Si180": 1.642, "Hf9": 2.116, "Hf4": 2.155}, "bond_angles_degrees": [101, 101, 113], "iao_charge": -0.84, "O 1s shift, eV": {"HSE06": 0.44, "r²SCAN": 0.44, "PBEsol": 0.41}, "parts_of_PBEsol's_shift_eV": {"initial_state": -0.28, "final_state": 0.69}}], "with_the_defect": [{"charge": "+2", "net_spin_moment_mu_B": 0, "Fermi levels at which our DFT code's HSE06 has it lowest of the charges that stayed at the defect, in eV over the valence edge of monoclinic HfO₂ where that layer comes nearest, in a gap of 5.68 eV": [0.0, 3.83], "place": "2.6 Å into the monoclinic HfO₂ from interface 2", "atoms_with_a_hole": [{"atom": "Hf4", "which": "2.6 Å from the defect's centre", "place": "0.7 Å into the monoclinic HfO₂ from interface 2", "bonds_angstrom": {"O203": 1.881, "O131": 1.926, "O126": 1.993, "O209": 2.102, "O137": 2.461, "O101": 2.734}, "iao_charge": 1.59, "Hf 4f shift, eV": {"HSE06": 0.5, "r²SCAN": 0.48, "PBEsol": 0.46}, "parts_of_PBEsol's_shift_eV": {"initial_state": 0.17, "final_state": 0.29}, "change_eV": {"HSE06": 0.67, "r²SCAN": 0.64, "PBEsol": 0.61}, "parts_of_PBEsol's_change_eV": {"initial_state": 0.55, "final_state": 0.06}, "size_check_eV": -0.01}, {"atom": "O209", "which": "2.1 Å from the defect's centre", "place": "0.5 Å into the monoclinic HfO₂ from interface 2", "bonds_angstrom": {"Si180": 1.705, "Hf4": 2.102, "Hf9": 2.121}, "bond_angles_degrees": [98, 99, 149], "iao_charge": -0.84, "O 1s shift, eV": {"HSE06": 1.84, "r²SCAN": 1.81, "PBEsol": 1.66}, "parts_of_PBEsol's_shift_eV": {"initial_state": 1.08, "final_state": 0.58}, "change_eV": {"HSE06": 1.4, "r²SCAN": 1.37, "PBEsol": 1.25}, "parts_of_PBEsol's_change_eV": {"initial_state": 1.36, "final_state": -0.11}, "size_check_eV": 0.0}], "near_atoms_angstrom": {"O209": [-0.41, 0.15, -2.03], "Hf13": [1.67, 1.05, 1.22], "O76": [0.26, -0.05, 2.35], "Hf9": [-0.99, 1.94, -1.06], "Hf20": [-1.71, -0.47, 1.67], "O100": [-1.95, 1.31, 0.65], "O101": [-1.47, -1.96, 0.19], "O107": [0.49, 2.46, 0.24], "Hf4": [0.3, -1.82, -1.89], "O99": [2.44, -0.8, 0.8], "O125": [2.52, 1.36, -0.71], "O131": [2.18, -1.38, -1.94], "Si180": [-1.85, -0.14, -2.89], "O217": [-2.7, 0.99, -2.07], "O137": [-2.1, -1.66, -2.42], "Hf7": [3.49, -0.38, -0.95], "O126": [0.29, -3.55, -0.89]}, "PBEsol's initial-state changes of the near atoms' lines, with no hole, eV": {"O209 1s": 1.36, "Hf13 4f": 0.45, "O76 1s": 0.5, "Hf9 4f": 0.48, "Hf20 4f": 0.37, "O100 1s": 0.71, "O101 1s": 0.64, "O107 1s": 0.68, "Hf4 4f": 0.55, "O99 1s": 0.62, "O125 1s": 0.59, "O131 1s": 0.64, "Si180 2p": 0.83, "O217 1s": 0.6, "O137 1s": 0.68, "Hf7 4f": 0.55, "O126 1s": 0.6}}, {"charge": "+1", "net_spin_moment_mu_B": 1, "hirshfeld_spins_in_dft's_HSE06": {"Hf4": 0.1, "Hf9": 0.21, "Hf13": 0.21, "Hf20": 0.17}, "Fermi levels at which our DFT code's HSE06 has it lowest of the charges that stayed at the defect, in eV over the valence edge of monoclinic HfO₂ where that layer comes nearest, in a gap of 5.68 eV": [3.84, 4.02], "place": "2.6 Å into the monoclinic HfO₂ from interface 2", "atoms_with_a_hole": [{"atom": "Hf4", "which": "2.5 Å from the defect's centre", "place": "0.8 Å into the monoclinic HfO₂ from interface 2", "bonds_angstrom": {"O203": 1.899, "O131": 1.93, "O126": 2.011, "O209": 2.109, "O137": 2.47, "O101": 2.643}, "iao_charge": 1.53, "Hf 4f shift, eV": {"HSE06": -0.1, "r²SCAN": -0.1, "PBEsol": -0.08}, "parts_of_PBEsol's_shift_eV": {"initial_state": -0.09, "final_state": 0.01}, "change_eV": {"HSE06": 0.08, "r²SCAN": 0.06, "PBEsol": 0.07}, "parts_of_PBEsol's_change_eV": {"initial_state": 0.29, "final_state": -0.22}, "size_check_eV": 0.0}, {"atom": "O209", "which": "2.3 Å from the defect's centre", "place": "0.3 Å into the monoclinic HfO₂ from interface 2", "bonds_angstrom": {"Si180": 1.671, "Hf9": 2.103, "Hf4": 2.109}, "bond_angles_degrees": [101, 101, 131], "iao_charge": -0.83, "O 1s shift, eV": {"HSE06": 1.12, "r²SCAN": 1.1, "PBEsol": 1.03}, "parts_of_PBEsol's_shift_eV": {"initial_state": 0.5, "final_state": 0.53}, "change_eV": {"HSE06": 0.67, "r²SCAN": 0.67, "PBEsol": 0.62}, "parts_of_PBEsol's_change_eV": {"initial_state": 0.78, "final_state": -0.16}, "size_check_eV": -0.01}], "near_atoms_angstrom": {"Hf13": [1.6, 1.02, 1.21], "Hf9": [-0.91, 1.83, -1.01], "O209": [-0.41, 0.2, -2.25], "Hf20": [-1.6, -0.44, 1.62], "Hf4": [0.27, -1.73, -1.76], "O76": [0.31, -0.09, 2.48], "O101": [-1.5, -2.0, 0.18], "O100": [-2.0, 1.35, 0.69], "O107": [0.54, 2.56, 0.25], "O99": [2.53, -0.79, 0.87], "O125": [2.52, 1.36, -0.7], "O131": [2.17, -1.38, -1.86], "Si180": [-1.89, -0.14, -2.94], "O217": [-2.7, 0.96, -2.06], "O137": [-2.11, -1.65, -2.41], "Hf7": [3.5, -0.38, -0.92], "O126": [0.31, -3.53, -0.86]}, "PBEsol's initial-state changes of the near atoms' lines, with no hole, eV": {"Hf13 4f": 0.2, "Hf9 4f": 0.18, "O209 1s": 0.78, "Hf20 4f": 0.17, "Hf4 4f": 0.29, "O76 1s": 0.35, "O101 1s": 0.44, "O100 1s": 0.44, "O107 1s": 0.35, "O99 1s": 0.31, "O125 1s": 0.32, "O131 1s": 0.34, "Si180 2p": 0.41, "O217 1s": 0.26, "O137 1s": 0.34, "Hf7 4f": 0.29, "O126 1s": 0.31}}, {"charge": "0", "net_spin_moment_mu_B": 0, "Fermi levels at which our DFT code's HSE06 has it lowest of the charges that stayed at the defect, in eV over the valence edge of monoclinic HfO₂ where that layer comes nearest, in a gap of 5.68 eV": [4.03, 5.68], "place": "2.6 Å into the monoclinic HfO₂ from interface 2", "atoms_with_a_hole": [{"atom": "Hf4", "which": "2.3 Å from the defect's centre", "place": "1.0 Å into the monoclinic HfO₂ from interface 2", "bonds_angstrom": {"O131": 1.935, "O203": 1.942, "O126": 2.037, "O209": 2.123, "O137": 2.508, "O101": 2.577}, "iao_charge": 1.46, "Hf 4f shift, eV": {"HSE06": -0.62, "r²SCAN": -0.61, "PBEsol": -0.55}, "parts_of_PBEsol's_shift_eV": {"initial_state": -0.4, "final_state": -0.15}, "change_eV": {"HSE06": -0.45, "r²SCAN": -0.45, "PBEsol": -0.4}, "parts_of_PBEsol's_change_eV": {"initial_state": -0.03, "final_state": -0.37}, "size_check_eV": 0.01}, {"atom": "O209", "which": "2.4 Å from the defect's centre", "place": "0.2 Å into the monoclinic HfO₂ from interface 2", "bonds_angstrom": {"Si180": 1.653, "Hf9": 2.093, "Hf4": 2.123}, "bond_angles_degrees": [102, 102, 117], "iao_charge": -0.82, "O 1s shift, eV": {"HSE06": 0.51, "r²SCAN": 0.52, "PBEsol": 0.5}, "parts_of_PBEsol's_shift_eV": {"initial_state": -0.02, "final_state": 0.52}, "change_eV": {"HSE06": 0.07, "r²SCAN": 0.08, "PBEsol": 0.09}, "parts_of_PBEsol's_change_eV": {"initial_state": 0.26, "final_state": -0.17}, "size_check_eV": 0.01}], "near_atoms_angstrom": {"Hf13": [1.53, 1.0, 1.17], "Hf9": [-0.88, 1.74, -0.98], "Hf20": [-1.53, -0.41, 1.55], "Hf4": [0.25, -1.62, -1.61], "O209": [-0.42, 0.25, -2.37], "O101": [-1.54, -2.04, 0.2], "O76": [0.34, -0.11, 2.54], "O100": [-2.06, 1.37, 0.7], "O107": [0.56, 2.61, 0.23], "O99": [2.56, -0.78, 0.91], "O125": [2.55, 1.38, -0.69], "O131": [2.16, -1.37, -1.8], "O217": [-2.71, 0.95, -2.05], "Si180": [-1.91, -0.14, -2.97], "O137": [-2.14, -1.64, -2.39], "O126": [0.33, -3.49, -0.81], "Hf7": [3.51, -0.36, -0.9]}, "PBEsol's initial-state changes of the near atoms' lines, with no hole, eV": {"Hf13 4f": -0.13, "Hf9 4f": -0.31, "Hf20 4f": -0.2, "Hf4 4f": -0.03, "O209 1s": 0.26, "O101 1s": 0.21, "O76 1s": 0.13, "O100 1s": 0.1, "O107 1s": 0.03, "O99 1s": 0.05, "O125 1s": 0.02, "O131 1s": 0.01, "O217 1s": -0.06, "Si180 2p": 0.05, "O137 1s": 0.0, "O126 1s": 0.0, "Hf7 4f": 0.02}}], "agreement_of_the_functionals_on_the_changes": {"margin": 0.1, "all methods": {"on_each_atom's_sign": {"agree": 4, "disagree": 0, "too_close_to_tell": 2}, "on_each_pair's_order": {"agree": 13, "disagree": 0, "too_close_to_tell": 2}}, "r²SCAN against HSE06": {"on_each_atom's_sign": {"agree": 4, "disagree": 0, "too_close_to_tell": 2}, "on_each_pair's_order": {"agree": 13, "disagree": 0, "too_close_to_tell": 2}, "mean_difference": -0.0117, "mean_absolute_difference_as_percent_of_the_mean_size": 2.7, "mean_absolute_difference_in_changes_between_atoms_as_percent_of_their_mean_size": 2.7}, "PBEsol against HSE06": {"on_each_atom's_sign": {"agree": 4, "disagree": 0, "too_close_to_tell": 2}, "on_each_pair's_order": {"agree": 13, "disagree": 0, "too_close_to_tell": 2}, "mean_difference": -0.0333, "mean_absolute_difference_as_percent_of_the_mean_size": 10.2, "mean_absolute_difference_in_changes_between_atoms_as_percent_of_their_mean_size": 11.0}}, "median minutes for one hole on 32 CPUs, with each functional starting from the last one's orbitals": {"PBEsol": 9.2, "r²SCAN": 9.0, "HSE06": 43.2}, "run_times": ["single points of the ground state in VASP, in PBEsol, then r²SCAN, then HSE06, 4 runs (266 to 267 atoms): 5,494 to 9,063 s each on 32 vCPUs (AMD EPYC).", "single points with a core hole in VASP, in PBEsol, then r²SCAN, then HSE06, 17 runs (266 to 267 atoms): 3,216 to 7,525 s each on 32 vCPUs (AMD EPYC, Intel Xeon)."]}